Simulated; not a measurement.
{"formula": "Fe3NiAl4", "space_group": "P4/mmm", "property": "surface energy and work function", "of": {"face": "(1 0 4)", "termination": "Fe3NiAl4, with Fe3NiAl4 at 2.13 Å beneath it as cut"}, "method": {"name": "r²SCAN on a slab", "program": "dft", "known_error": "In our r²SCAN tests on four faces of Fe and Ni, work functions were 0.25 to 1.0 eV too low, and Fe's mean surface energy matched measurement; other magnets' are untested."}, "notes": ["The slab was started in the crystal's magnetic order, and no other was tried at the face.", "The surface stress is rough: in our test on one face of a metal, it went from 0.8 to 1.9 N/m with the mesh and the thickness.", "The moments are sizes, for each element's outermost atoms, however deep those lie. Each is within a sphere whose radius is about 0.4 of its atom's shortest bond, so a change in that bond at the face changes the value by that alone.", "The slab is bare and stoichiometric. A learned potential (PET-OMat) chose its cut and starting positions, from which r²SCAN relaxed it. A reconstruction may have been missed, and no other thickness was tried.", "The remaining notes are on the crystal's structure and ground state.", "r²SCAN puts the magnetic metals Cr, Fe and Co too low in energy beside many of their compounds, so one that has been made can seem unstable, most of all where that element is among its competing phases.", "r²SCAN can give a metal moments that are too large, or that the real one lacks, and can choose the wrong order."], "caution": "The crystal's structure or ground state is in some doubt; see the notes after the results.", "structure": {"cell": {"a": 2.669, "c": 14.122}, "sites": [["Fe", "1a", 0, 0, 0], ["Fe", "2g", 0, 0, 0.2581], ["Ni", "1b", 0, 0, 0.5], ["Al", "2h", 0.5, 0.5, 0.1291], ["Al", "2h", 0.5, 0.5, 0.387]], "relaxed_in": "r²SCAN", "starting_structure": "a calculated one from the Alexandria database", "slab": {"atoms": 48, "thickness_A": 12.8, "surface_cell": {"a": 2.67, "b": 17.7, "gamma": 90.0}}}, "values": {"surface_energy_J_per_m2": 1.61, "work_function_eV": 4.71, "tensile_surface_stress_averaged_over_directions_N_per_m": 2.8, "outer_atoms_move_out_from_slab_middle_A": {"Al": {"least": 0.12, "greatest": 0.24}, "Fe": -0.16, "Ni": 0.04}, "moment_within_spheres_of_topmost_atoms_μB": {"Fe": 2.67}, "their_moment_within_spheres_in_the_crystal_μB": {"Fe": 2.5}}, "ground_state": {"method": "r²SCAN", "program": "dft", "energy_above_hull_meV_per_atom": 28, "magnetic_order": "ferrimagnetic"}, "notes_on_the_results": {"notes": ["The cut breaks 25.4 Fe–Al (2.62 Å), 8.5 Al–Al (2.67 Å), 8.5 Ni–Al (2.47 Å), 6.3 Fe–Fe (2.67 Å) and 2.1 Ni–Ni (2.67 Å) bonds per nm², for the two new faces together.", "The remaining notes are on the crystal's structure and ground state.", "The crystal's relaxation moved far from the starting structure.", "Against the structure on which the magnetic orders were first compared, the lowest one's relaxation strains the crystal by up to 8.6%."]}, "run_times": {"this_property": ["The learned potential PET-OMat, first guess at the structure, which DFT may not use (8 atoms): 8 s on 4 vCPUs (AMD EPYC).", "The learned potential PET-OMat, screening and relaxations of candidate slabs, 4 runs (at most 96 atoms): from 26 s (1 face) to 3.2 min (15 faces) on 16 vCPUs (AMD EPYC), summing to 5.2 min.", "r²SCAN relaxation in a fixed cell, 5 runs (spin-polarised, cell with vacuum): from 9 s (8 atoms, 196 k-points, 5 steps) to 5.4 min (48 atoms, 42 k-points, 6 steps) on 16 vCPUs, summing to 11 min.", "r²SCAN single point, 6 runs (spin-polarised): from 13 s (8 atoms, 2,100 k-points) to 2.9 min (32 atoms, 84 k-points, cell with vacuum) on 16 vCPUs, summing to 7.2 min.", "r²SCAN single point, 2 runs (8 atoms, 441 k-points, spin-polarised, cell with vacuum): 54 to 59 s each on 4 vCPUs (Intel Xeon).", "Together these used 6.3 vCPU-hours.", "These runs were for 5 cuts of its faces together."]}}